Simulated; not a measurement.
{"formula": "V6RhAs", "space_group": "Pm-3", "property": "Bader charges", "method": {"name": "r²SCAN, with Bader's analysis of the density", "program": "our DFT code", "known_error": "In our tests on over 100 crystals, our DFT code's and VASP's mean charges of an element differed by 0.01 e in the median, and by about 0.3 e at most, in perchlorates, where our DFT code's match a calculation with all the electrons."}, "notes": ["A Bader charge is not an oxidation state: in a salt it's usually smaller, and in an alloy it also counts how the atoms share the space.", "Our own script averages the atoms' charges, and gives any maximum of the density on a bond between two like atoms of a non-metal or metalloid to those atoms.", "Electrons between the atoms, as in an electride, count as an atom's unless the density has a maximum there."], "values": {"mean_charges_e": {"V": 0.59, "Rh": -2.01, "As": -1.52}, "mean_basin_volumes_Å3": {"V": 11.2, "Rh": 20.2, "As": 18.9}}, "structure": {"cell": {"a": 4.737}, "sites": [["V", "6f", 0.25, 0, 0.5], ["Rh", "1a", 0, 0, 0], ["As", "1b", 0.5, 0.5, 0.5]], "relaxed_in": "r²SCAN", "starting_structure": "a calculated one, made by putting other elements into a structure from the Materials Project or the Crystallography Open Database and relaxing it with the learned potential PET-OMat"}, "ground_state": {"method": "r²SCAN", "program": "our DFT code", "energy_above_hull_meV_per_atom": 61, "magnetic_order": "none"}, "run_times": {"this_property": ["Our DFT code, r²SCAN single point with Bader charges (8 atoms, 864 k-points): 19 s on 4 vCPUs (AMD EPYC)."]}}